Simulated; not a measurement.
{"formula": "AuInSn2", "space_group": "Cmcm", "property": "relaxed structure and formation energy", "method": {"name": "r²SCAN", "program": "dft", "known_error": "On alloys and other crystals with few anions or none in our tests, it missed measured formation enthalpies by 0.05 eV per atom and volumes by 1.5% on average. Its competing phases and elements may have used any of our builds. Put on one zero, their energies agreed within 0.13 meV per atom in nine of ten, but about one magnetic run in fifty ended in another state."}, "notes": ["The values with spin–orbit coupling rest on a further run, with no atom moved. All the others leave it out.", "The hull is built from a list of measured and predicted phases of these elements, in the same method. Most of those were relaxed by a learned potential and then loosely by DFT, which in a few left the potential's cell as it was.", "In our tests the cohesive energies of 22 transition metals missed by 0.4 eV per atom on average, and a compound carries its elements' errors in proportion.", "The states at the Fermi level are averaged over about 0.1 eV.", "The formation energy is relative to fcc Au, tetragonal In and grey Sn.", "Our list of phases has no other structure of this formula, so none was compared.", "r²SCAN puts grey tin, the reference for Sn, about 0.1 eV per atom too far below white tin, the metal (against the real difference in Mehl et al., arXiv:2010.07168). So a metal's formation energy can be about 0.1 eV too high for each Sn atom, as our fit to measured intermetallics also finds, with a wide scatter. That changes its energy above the hull only where elemental Sn is a competing phase."], "values": {"formation_energy_eV_per_atom": -0.045, "energy_above_hull_meV_per_atom": 108, "cohesive_energy_eV_per_atom": 3.13, "band_gap_eV": 0.0, "states_at_fermi_level_per_eV_per_atom": 0.4, "unenhanced_sommerfeld_coefficient_mJ_per_K2_per_mol_of_atoms": 0.95, "density_g_per_cm3": 9.01, "volume_Å3_per_atom": 25.31, "magnetic_order": "none", "formation_energy_with_spin_orbit_eV_per_atom": -0.052, "band_gap_with_spin_orbit_eV": 0.0, "states_at_fermi_level_with_spin_orbit_per_eV_per_atom": 0.41, "dimensions_of_bonding": 3, "is_polar": false, "nearest_neighbours_Å": {"Au–In": 2.81, "Au–Sn": 2.84}, "neighbours": {"Au": "1 In at 2.81 Å and 6 Sn (4 at 2.84 and 2 at 2.88 Å)", "In": "1 Au at 2.81 Å and 8 Sn (4 at 3.17 and 4 at 3.65 Å)", "Sn": "3 Au (2 at 2.84 and 1 at 2.88 Å), 4 In (2 at 3.17 and 2 at 3.65 Å) and 4 Sn (2 at 3.42, 1 at 3.64 and 1 at 3.68 Å)"}, "shortest_distances_of_other_pairs_Å": {"In–In": 3.75}, "lowest_mixture_of_other_formulas": [{"formula": "AuIn2", "space_group": "Fm-3m", "share_of_atoms": 0.375, "formation_energy_eV_per_atom": -0.312, "structure_is_from": "the Materials Project"}, {"formula": "Au2Sn3", "space_group": "Pnma", "share_of_atoms": 0.312, "formation_energy_eV_per_atom": -0.115, "structure_is_from": "our own calculations"}, {"formula": "Sn", "share_of_atoms": 0.312}], "energy_above_that_mixture_meV_per_atom": 108}, "structure": {"cell": {"a": 4.226, "b": 13.094, "c": 7.319}, "sites": [["Au", "4c", 0, 0.1824, 0.25], ["In", "4c", 0, 0.9681, 0.25], ["Sn", "8f", 0, 0.3525, 0.4989]], "relaxed_in": "r²SCAN", "before_relaxation": {"source": "a calculated one from the Alexandria database", "space_group": "Cmcm", "cell": {"a": 4.485, "b": 11.979, "c": 7.652}, "sites": [["Au", "4c", 0, 0.1919, 0.25], ["In", "4c", 0, 0.9477, 0.25], ["Sn", "8f", 0, 0.3621, 0.5257]]}}, "notes_on_the_results": {"notes": ["DFT reaches this structure both by itself and after a learned potential has taken the relaxation's first steps. No distortion of lower symmetry was looked for, except any that an order of spins or orbitals brings, so the crystal may be unstable against one.", "No moments survive from a start with parallel spins."]}, "run_times": {"relaxation_and_ground_state": ["The learned potential PET-MAD, first guess at the structure, which DFT may not use (8 atoms): 12 s on 4 vCPUs (AMD EPYC).", "r²SCAN single point, 5 runs (8 atoms): from 11 s (162 k-points, light settings) to 26 s (480 k-points) on 4 vCPUs (AMD EPYC), summing to 78 s.", "r²SCAN relaxation, 2 runs (8 atoms, 192 k-points): 11 s (9 steps) and 12 s (6 steps) on 16 vCPUs (AMD EPYC).", "r²SCAN relaxation (8 atoms, 72 k-points, 5 steps): 16 s on 4 vCPUs (AMD EPYC).", "r²SCAN single point with band energies (8 atoms, 216 k-points, bands at 208 k-points): 11 s on 16 vCPUs (AMD EPYC).", "r²SCAN single point with density of states (8 atoms, 96 k-points, 768-point k-mesh for the density of states): 24 s on 4 vCPUs (AMD EPYC).", "r²SCAN+SOC single point with density of states (8 atoms, 96 k-points, 768-point k-mesh for the density of states): 23 s on 16 vCPUs (AMD EPYC).", "Together these used 24 vCPU-minutes."]}}